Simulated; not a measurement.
{"formula": "CePt2", "space_group": "Fd-3m", "property": "phonon-limited electrical resistivity", "method": {"name": "An attempt at harmonic phonons and their coupling to each spin's electrons by linear response in PBEsol, without spin–orbit coupling", "program": "dft", "known_error": "It leaves out magnons and disorder of the spins, and in our tests it gave 0.24 to 0.79 times the measured resistivities of seven magnets that are ordered at 300 K, and Fe's current a polarisation of 21%, against 77% measured in a film (arXiv:2412.20531), but no crystal in those tests has f electrons among its bands."}, "notes": ["It's in PBEsol since we don't run r²SCAN's linear response on magnets.", "The remaining notes are on the crystal's structure and ground state.", "r²SCAN leaves the 4f electron of trivalent Ce at the Fermi level, which can make an insulator a metal. A partly filled 4f shell has several states in r²SCAN, and a calculation can end in one that is up to 0.1 eV per atom above the lowest.", "r²SCAN can give a metal moments that are too large, or that the real one lacks, and can choose the wrong order."], "caution": "Some of these results are doubtful; see the notes after them.", "values": {"resistivity_300K_microohm_cm": null}, "structure": {"origin_choice": 2, "cell": {"a": 7.761}, "sites": [["Ce", "8a", 0.125, 0.125, 0.125], ["Pt", "16d", 0.5, 0.5, 0.5]], "relaxed_in": "r²SCAN", "starting_structure": "a calculated one from the Materials Project"}, "ground_state": {"method": "r²SCAN", "program": "dft", "energy_above_hull_meV_per_atom": 0, "magnetic_order": "ferromagnetic"}, "notes_on_the_results": {"notes": ["No value is given. PBEsol loses or turns 41% of its moments, so the response would be of another state than the ground state's. Either state may be the real one. PBEsol treats the f electrons of Ce as ordinary band electrons, which is wrong where they are nearly localised.", "Its moments change by 100% with the smearing and k-points of the linear response, so they are too fragile for it.", "The run wasn't on the structure given, but on the one to which it relaxes again in PBEsol.", "The remaining notes are on the crystal's structure and ground state.", "Spin–orbit coupling takes the ground state's density of states at the Fermi level from 0.45 to 0.65 per eV per atom. So large a change may come from a sharp peak, and is then unreliable."]}, "run_times": {"this_property": ["PBEsol single point, 2 runs (6 atoms, spin-polarised): 7 s (5×5×5 k-mesh) and 10 s (9×9×9 k-mesh) on 4 vCPUs (Intel Xeon).", "PBEsol relaxation (6 atoms, 7×7×7 k-mesh, spin-polarised, 5 steps): 13 s on 4 vCPUs (Intel Xeon).", "PBEsol DFPT electron–phonon coupling with its ground state and Boltzmann resistivity, stopped by an error (6 atoms, 432 k-points, 16-point q-mesh, spin-polarised): 39 min on 60 vCPUs (Intel Xeon).", "Together these used 39 vCPU-hours."]}}